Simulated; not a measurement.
{"formula": "Th2CuC2", "space_group": "I4/mmm", "property": "electric field gradients and quadrupole couplings", "method": {"name": "r²SCAN", "program": "dft", "known_error": "In our tests on 74 crystals, 83 quadrupole couplings of various elements lay typically 10% from the measured ones, and within 25% four times in five, though small ones can be far off."}, "notes": ["The gradients are for atoms at rest. Vzz is the tensor's principal value of largest size. A coupling is the size of eQVzz/h, for the isotope's tabulated quadrupole moment Q (Stone, IAEA, INDC(NDS)-0833, 2021).", "Spin–orbit coupling is left out, which can move the gradients at and beside Th. In our tests it moved some heavy elements' by next to nothing, and Bi's in Bi₂Se₃ by over half.", "We haven't compared a gradient at Th with measurement, so the known error doesn't cover it."], "caution": "Some of these results are doubtful; see the notes after them.", "structure": {"cell": {"a": 3.808, "c": 12.382}, "sites": [["Th", "4e", 0, 0, 0.351], ["Cu", "2a", 0, 0, 0], ["C", "4e", 0, 0, 0.1575]], "relaxed_in": "r²SCAN", "starting_structure": "a calculated one from the Alexandria database"}, "values": {"sites": {"Th": {"Vzz_1e21_V_per_m2": 60.1, "asymmetry": 0.0, "isotope": "229Th", "quadrupole_coupling_size_MHz": 4520, "highest_NQR_line_MHz": 1356}, "Cu": {"Vzz_1e21_V_per_m2": -9.93, "asymmetry": 0.0, "Vzz_axis": "along c (towards a neighbouring C)", "isotope": "63Cu", "quadrupole_coupling_size_MHz": 52.8, "highest_NQR_line_MHz": 26.4}, "C": {"Vzz_1e21_V_per_m2": 0.33, "asymmetry": 0.0}}}, "ground_state": {"method": "r²SCAN", "program": "dft", "energy_above_hull_meV_per_atom": 0, "magnetic_order": "none"}, "notes_on_the_results": {"notes": ["By Löwdin's projections, Cu's d orbitals hold 9.57 electrons, and dxy + dx²−y² − (dxz + dyz)/2 − dz² is +0.20, with z along the axis of Vzz. These counts move charge from anions to cations, so they compare only between sites with like neighbours, and to about 0.03 electron. A positive imbalance makes Vzz more positive, but uneven p orbitals, which aren't counted, often outweigh it.", "At Th and C, a coarser mesh of k-points may change the gradient by up to a quarter, or by 0.04 × 10²¹ V/m² where it is small."]}, "run_times": {"this_property": ["r²SCAN single point with electric field gradients, 2 runs (5 atoms): 21 s (2,304 k-points) and 40 s (4,608 k-points) on 4 vCPUs (Intel Xeon).", "r²SCAN single point (5 atoms, 972 k-points): 14 s on 4 vCPUs (Intel Xeon).", "Together these used 5.0 vCPU-minutes."]}}